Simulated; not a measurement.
{"formula": "Sb3AsS6", "space_group": "P2_1/m", "property": "band gap under pressure", "method": {"name": "r²SCAN+rVV10, from cells of slightly less and more volume with the shape and atoms relaxed, at 0 K", "program": "dft", "known_error": "In our tests of r²SCAN on nine mostly stiff crystals without moments, the gap's dE/d ln V was on average 1.0 eV from the measured one and its dE/dP 7 meV per GPa, though a soft crystal's error per GPa can be many times that."}, "notes": ["Its molecules, chains or layers are only weakly bound to one another, so the modulus, and any slope per GPa, is rough.", "The slopes leave out spin–orbit coupling, which can change them."], "caution": "The crystal's structure or ground state is in some doubt; see the notes after the results.", "values": {"gap_slope_with_pressure_meV_per_GPa": 81.7, "gap_slope_with_log_volume_eV": -1.87, "least_direct_gap_slope_with_log_volume_eV": -1.34, "hydrostatic_bulk_modulus_GPa": 22.9}, "structure": {"cell": {"a": 11.355, "b": 3.761, "c": 11.848, "beta": 102.1}, "sites": [["Sb", "2e", 0.0616, 0.25, 0.1459], ["Sb", "2e", 0.4484, 0.25, 0.6696], ["Sb", "2e", 0.8478, 0.25, 0.4209], ["As", "2e", 0.6818, 0.25, 0.9557], ["S", "2e", 0.1076, 0.25, 0.4256], ["S", "2e", 0.114, 0.25, 0.9549], ["S", "2e", 0.2736, 0.25, 0.7514], ["S", "2e", 0.4476, 0.25, 0.111], ["S", "2e", 0.6315, 0.25, 0.4755], ["S", "2e", 0.7678, 0.25, 0.7962]], "relaxed_in": "r²SCAN+rVV10", "starting_structure": "a calculated one from the Alexandria database"}, "ground_state": {"method": "r²SCAN+rVV10", "program": "dft", "energy_above_hull_meV_per_atom": 73, "band_gap_eV": 0.45, "band_gap_with_spin_orbit_eV": 0.43, "magnetic_order": "none"}, "notes_on_the_results": {"notes": ["With 2% less and more volume (steps of 0.02 in ln V), and the shape and atoms relaxed, the pressure changes by +0.49 and −0.42 GPa, which is a bulk modulus of 22.9 GPa. Each 1% of volume changes a by 0.29%, b by 0.11% and c by 0.65%, and the angles too.", "The r²SCAN+rVV10 gap changes by +38 meV when squeezed and by −37 meV when stretched, so dE/d ln V is −1.87 eV and dE/dP is 81.7 meV per GPa.", "The least direct gap changes by +27 meV when squeezed and by −27 meV when stretched, so its dE/d ln V is −1.34 eV and its dE/dP is 58.7 meV per GPa.", "The remaining notes are on the crystal's structure and ground state.", "The crystal's relaxation moved far from the starting structure.", "Started from a learned potential's guess instead, DFT relaxes the crystal into another form, with space group P2_1/m and 25.17 Å³ per atom, which is 9 meV per atom lower.", "Another structure of this formula, one from the Materials Project in space group Pmc2_1, lies 52 meV per atom below the crystal.", "In r²SCAN+rVV10, a gap as narrow as this crystal's is often half the real one, or less."]}, "run_times": {"this_property": ["r²SCAN+rVV10 relaxation in a fixed cell, 9 runs (20 atoms, 90 k-points): from 20 s (3 steps) to 54 s (7 steps) on 16 vCPUs, summing to 5.1 min.", "r²SCAN+rVV10 single point with band energies, 3 runs (20 atoms, 48 k-points): from 13 s (bands at 33 k-points) to 21 s (bands at 56 k-points) on 16 vCPUs (AMD EPYC), summing to 51 s.", "Together these used 96 vCPU-minutes."]}}